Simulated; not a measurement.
{"series": "Capture at the levels of Al_Si–Hf_Si in β-Si₃N₄", "what_changes": "the charge", "about": "These values are gathered from the members' own records, and the series may have further members that aren't given here. A pair of members is compared in the methods that have both. The methods disagree on it if two put it in opposite orders, each by more than any stated margin, and it's otherwise too close to tell if one is within that margin. Signs are counted likewise. A percentage is null where the mean size is within the margin. Agreement between methods doesn't show that they're right.", "quantities": [{"quantity": "the level above the valence band, in eV", "methods_and_checks": ["DFT, in supercells of 120 to 224 sites, with the screened hybrid HSE06, r²SCAN with 1/ε∞ of exact exchange (DD-r²SCAN), the middle-range hybrid HISS and plain r²SCAN. Each has its own band edges and its own curves, along the line between the two charges' minima. A small v is a vacancy. HSE06's levels passed their lab check, missing 55 measured ones, mostly in Si, Ge and GaN, by 0.13 eV on average (10% of the gap), while HISS's and r²SCAN's failed it. HSE06's differences within a host missed by 0.14 eV, nearly their own mean size, its only three in oxides were about 0.4 eV too shallow, and no gate oxide or silicon nitride was checked."], "members": [{"member": "(0/-1)", "note": "Its own record has further notes.", "HSE06": 0.7, "DD-r²SCAN": 1.25, "HISS": 1.12}, {"member": "(-1/-2)", "note": "Its own record has further notes.", "HSE06": 5.19, "DD-r²SCAN": 5.76, "HISS": 5.8, "r²SCAN": 4.53}, {"member": "(-2/-3)", "note": "Its own record has further notes.", "HSE06": 5.34, "DD-r²SCAN": 6.02, "HISS": 5.99, "r²SCAN": 4.75}]}, {"quantity": "the mean of the two charges' relaxation energies, in eV", "methods_and_checks": ["DFT, in supercells of 120 to 224 sites, with the screened hybrid HSE06, r²SCAN with 1/ε∞ of exact exchange (DD-r²SCAN), the middle-range hybrid HISS and plain r²SCAN. Each has its own band edges and its own curves, along the line between the two charges' minima. A small v is a vacancy. These missed their lab check: 20 in HSE06, mostly in GaN, were too large by 0.17 eV on average (53% of their mean), as an offset and not a factor, though changes within a host were good to 28%."], "members": [{"member": "(0/-1)", "note": "Its own record has further notes. HSE06's and r²SCAN's rest on an extended curve.", "HSE06": 0.74, "DD-r²SCAN": 0.85, "HISS": 0.91}, {"member": "(-1/-2)", "note": "Its own record has further notes.", "HSE06": 1.02, "DD-r²SCAN": 1.12, "HISS": 1.09, "r²SCAN": 1.04}, {"member": "(-2/-3)", "note": "Its own record has further notes.", "HSE06": 1.44, "DD-r²SCAN": 1.51, "HISS": 1.56, "r²SCAN": 1.38}]}, {"quantity": "the classical barrier to capturing an electron, in eV, where the level is in the gap and the curves give one under 2.5", "methods_and_checks": ["DFT, in supercells of 120 to 224 sites, with the screened hybrid HSE06, r²SCAN with 1/ε∞ of exact exchange (DD-r²SCAN), the middle-range hybrid HISS and plain r²SCAN. Each has its own band edges and its own curves, along the line between the two charges' minima. A small v is a vacancy. These missed their lab check: half of 16 in HSE06 were 0.12 to 2.3 eV where the measured activation energy is under 0.09, so a high one doesn't show that the real capture is slow."], "members": [{"member": "(0/-1)", "note": "Its own record has further notes. HSE06's is over 2.5."}, {"member": "(-1/-2)", "note": "Its own record has further notes.", "HSE06": 0.03, "DD-r²SCAN": 0.02, "HISS": 0.01, "r²SCAN": 0.07}, {"member": "(-2/-3)", "note": "Its own record has further notes.", "DD-r²SCAN": 0.04}]}, {"quantity": "the classical barrier to capturing a hole, in eV, where the level is in the gap and the curves give one under 2.5", "methods_and_checks": ["DFT, in supercells of 120 to 224 sites, with the screened hybrid HSE06, r²SCAN with 1/ε∞ of exact exchange (DD-r²SCAN), the middle-range hybrid HISS and plain r²SCAN. Each has its own band edges and its own curves, along the line between the two charges' minima. A small v is a vacancy. These missed their lab check: half of 16 in HSE06 were 0.12 to 2.3 eV where the measured activation energy is under 0.09, so a high one doesn't show that the real capture is slow."], "members": [{"member": "(0/-1)", "note": "Its own record has further notes. HSE06's, DD-r²SCAN's, HISS's and r²SCAN's rest on an extended curve.", "HSE06": 0.0, "DD-r²SCAN": 0.09, "HISS": 0.02, "r²SCAN": 0.04}, {"member": "(-1/-2)", "note": "Its own record has further notes. HSE06's is over 2.5."}, {"member": "(-2/-3)", "note": "Its own record has further notes. HSE06's is over 2.5. r²SCAN's rests on an extended curve."}]}]}